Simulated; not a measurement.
{"formula": "Pd8TeSe2", "space_group": "C2/m", "property": "Bader charges", "method": {"name": "r²SCAN, with Bader's analysis of the density", "program": "our DFT code", "known_error": "In our tests on over 100 crystals, our DFT code's and VASP's mean charges of an element differed by 0.01 e in the median, and by about 0.3 e at most, in perchlorates, where our DFT code's match a calculation with all the electrons."}, "notes": ["A Bader charge is not an oxidation state: in a salt it's usually smaller, and in an alloy it also counts how the atoms share the space.", "Our own script averages the atoms' charges, and gives any maximum of the density on a bond between two like atoms of a non-metal or metalloid to those atoms.", "Electrons between the atoms, as in an electride, count as an atom's unless the density has a maximum there.", "The values leave out spin–orbit coupling."], "values": {"mean_charges_e": {"Pd": -0.01, "Te": 0.31, "Se": -0.12}, "mean_basin_volumes_Å3": {"Pd": 16.6, "Te": 19.6, "Se": 16.0}}, "structure": {"cell": {"a": 7.756, "b": 10.897, "c": 4.488, "beta": 103.21}, "sites": [["Pd", "4g", 0, 0.2482, 0], ["Pd", "4i", 0.3479, 0, 0.1017], ["Pd", "8j", 0.1863, 0.1312, 0.573], ["Te", "2a", 0, 0, 0], ["Se", "4h", 0, 0.3412, 0.5]], "relaxed_in": "r²SCAN", "starting_structure": "a calculated one from the Alexandria database"}, "ground_state": {"method": "r²SCAN", "program": "our DFT code", "energy_above_hull_meV_per_atom": 81, "magnetic_order": "none"}, "run_times": {"this_property": ["Our DFT code, r²SCAN single point with Bader charges (11 atoms, 540 k-points): 38 s on 16 vCPUs (Intel Xeon)."]}}